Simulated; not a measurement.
{"formula": "PdHBr4", "space_group": "C2/c", "property": "plasma frequency and Fermi velocity", "method": {"name": "r²SCAN+rVV10", "program": "The DFT code and BoltzTraP2 26.3.1", "known_error": "In our tests on 28 metals, its plasma frequencies missed the measured ones by 13% in the median and were mostly too high, most of all in the magnets Fe and FeSn, at 1.7 and 2.6 times the measured."}, "notes": ["BoltzTraP2 interpolated the bands from 498 irreducible k-points. The sums over the Fermi surface are at 300 K, without spin–orbit coupling. The plasma frequency is Drude's, unscreened. All electrons are taken to have one mean free path λ, which isn't calculated. Correlations that make electrons heavier are left out.", "These are the figures of the magnetic order that is given, and can change much with that order.", "The remaining notes are on the crystal's structure and ground state.", "Without a U, r²SCAN+rVV10 can turn an insulating oxide or halide with moments into a metal.", "r²SCAN+rVV10 can give a metal moments that are too large, or that the real one lacks, and can choose the wrong order."], "caution": "Some of these results are doubtful; see the notes after them.", "structure": {"cell": {"a": 5.978, "b": 17.422, "c": 6.454, "beta": 97.56}, "sites": [["Pd", "4e", 0, 0.054, 0.25], ["H", "4e", 0, 0.6542, 0.25], ["Br", "8f", 0.2389, 0.1602, 0.1095], ["Br", "8f", 0.2409, 0.0513, 0.5931]], "relaxed_in": "r²SCAN+rVV10", "starting_structure": "a calculated one from the Alexandria database"}, "values": {"plasma_frequency_eV": 0.98, "rms_fermi_velocity_1e5_m_per_s": 1.93, "resistivity_times_mean_free_path_1e-16_ohm_m2": 104, "lowest_plasma_frequency_eV": 0.82, "highest_plasma_frequency_eV": 1.18, "resistivity_times_mean_free_path_along_best_axis_1e-16_ohm_m2": 84.9, "resistivity_times_mean_free_path_along_worst_axis_1e-16_ohm_m2": 127, "spin_polarisation_of_current_percent": 100}, "ground_state": {"method": "r²SCAN+rVV10", "program": "dft", "energy_above_hull_meV_per_atom": 79, "magnetic_order": "ferromagnetic", "kind_of_order_is_decided_in_this_method": false}, "notes_on_the_results": {"notes": ["The plasma frequency is 1.18 eV at 3° from [101], 0.91 at 2° from [10−1] and 0.82 along b, with a root mean square of 0.98.", "The resistivity times λ is 84.9 × 10⁻¹⁶ Ω m² at 3° from [101], 111 along [10−1] and 127 along b, with a harmonic mean of 104.", "The mean plasma frequency is 0.98 eV for the majority spin and 0.00 eV for the minority spin, which add in squares. In these sums the two spins have 0.27 and 0.00 states per eV and atom. With one relaxation time, the current's spin polarisation is 100%, in favour of the majority spin.", "In this method it has few carriers, whose number rests on a slight overlap of the bands, so these figures are only rough.", "The remaining notes are on the crystal's structure and ground state.", "The magnetic order is undecided, since the lowest states are too close to rank with confidence."]}, "run_times": {"this_property": ["r²SCAN+rVV10 single point with band energies, 5 runs (12 atoms, 270 k-points, spin-polarised): from 28 s (bands at 320 k-points) to 1.8 min (bands at 498 k-points) on 16 vCPUs, summing to 5.8 min.", "BoltzTraP2, band interpolation and Boltzmann transport, 3 runs (12 atoms): from 3 s (6 bands, 77 irreducible k-points) to 3 s (7 bands, 498 irreducible k-points) on 4 vCPUs (Intel Xeon), summing to 9 s.", "Together these used 94 vCPU-minutes."]}}